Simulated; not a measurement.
{"formula": "CaGeBr", "space_group": "R-3m", "property": "refractive index and optical absorption", "method": {"name": "r²SCAN+rVV10 by independent particles, moved to HSE06's gap, without excitons, local fields, phonons or spin–orbit coupling", "program": "dft", "known_error": "In our tests on 54 crystals with direct gaps over 1.2 eV, it missed the refractive index measured below the gap by 3% on average, while Abbe numbers were about a quarter too high, and absorption near the edge was often only half the measured."}, "notes": ["Local fields would lower the index and the absorption most for light polarised perpendicular to its layers. In our tests on four layered semiconductors, that index less the one within the layers was 0.2 to 0.6 too high, so a large birefringence may be half the real one, and a small one many times too small or of the wrong sign.", "Coordinates of k are in the reciprocal axes of the conventional cell."], "caution": "The crystal's structure or ground state is in some doubt; see the notes after the results.", "structure": {"cell": {"a": 4.059, "c": 34.029}, "sites": [["Ca", "6c", 0, 0, 0.0721], ["Ge", "6c", 0, 0, 0.3486], ["Br", "6c", 0, 0, 0.2133]], "relaxed_in": "r²SCAN+rVV10", "starting_structure": "a calculated one from the Alexandria database"}, "values": {"refractive_index_at_long_wavelengths": 2.85, "electronic_permittivity": 8.12, "refractive_index_at_589_nm": 3.42, "refractive_index_at_589_nm_by_polarisation": {"across c": 3.72, "along c": 2.76}, "birefringence_at_long_wavelengths": 0.489, "birefringence_at_589_nm": 0.96, "abbe_number": null, "onset_of_direct_absorption_at_1_per_μm_eV": 1.62, "onset_above_band_gap_eV": 0.82, "onset_of_direct_absorption_at_10_per_μm_eV": 1.96, "direct_absorption_at_589_nm_per_μm": 13, "efficiency_of_an_ideal_solar_cell_0.5_μm_thick_by_direct_absorption_percent": 13.9}, "ground_state": {"method": "r²SCAN+rVV10", "program": "dft", "energy_above_hull_meV_per_atom": 34, "magnetic_order": "none"}, "notes_on_the_results": {"notes": ["Every transition is moved up by 0.30 eV, which makes the least direct gap 0.83 eV, as in HSE06. The band gap in HSE06 is 0.79 eV, and without phonons nothing is absorbed between the two.", "The transition across r²SCAN+rVV10's least direct gap, at the zone-boundary point k = (0, 0, 1.5), is weak: its Kane energy 2|p|²/m is 0.14 eV, as a mean over polarisations (0.00 across c and 0.42 along c). The first transition at that point whose mean Kane energy is 1 eV or more lies 1.04 eV higher.", "Direct absorption that is under 1 per μm, but can still matter in a thick piece, begins at the least direct gap of 0.83 eV.", "Some polarisation reaches 1 per μm at 1.60 eV, and at 1.69 eV all of them do, a spread of 0.09 eV. By axis, it is first reached at 1.60 eV across c and 1.69 eV along c.", "Up to 8 eV, the mean ε₂, smoothed by 0.1 eV, has peaks of 17 at 3.6 eV and 8.1 at 5.6 eV.", "Light of 589 nm lies above the direct gap, so the index there is the real part of a complex one, which we haven't tested and which can change fast with the wavelength. The mean index doesn't rise from 656 nm to 486, where it is 3.57 and 3.32, so it has no Abbe number.", "Sunlight (AM1.5G) offers 54.9 mA/cm² above the band gap of 0.79 eV, of which a film 500 nm thick on a mirror, with no reflection at its front, absorbs 30.4. With only the radiative loss of a perfect absorber with that gap, a film's efficiency would be 13.9%.", "The onsets share the error of HSE06's gap. In our tests on 27 semiconductors to which it gave under 1 eV, HSE06 missed the measured gap by 0.2 eV on average.", "The remaining notes are on the crystal's structure and ground state.", "At its size, the gap in r²SCAN+rVV10 is typically 20 to 40% too narrow, by our tests, and can be under half the real one."]}, "run_times": {"this_property": ["HSE06 single point with band energies (6 atoms, 100 k-points, bands at 2 k-points): 24 s on 16 vCPUs (Intel Xeon).", "r²SCAN+rVV10 single point with independent-particle optics (6 atoms, 196 k-points, 71 bands, k·p interpolation between the k-points): 32 s on 4 vCPUs (Intel Xeon).", "r²SCAN+rVV10 single point with independent-particle optics (6 atoms, 196 k-points, 1 k-point for the optics, 20 empty bands): 20 s on 4 vCPUs (Intel Xeon).", "Together these used 9.9 vCPU-minutes."]}}